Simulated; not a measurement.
{"formula": "Zr5Ge3O", "space_group": "P6_3/mcm", "property": "electric field gradients and quadrupole couplings", "method": {"name": "r²SCAN", "program": "dft", "known_error": "In our tests on 74 crystals, 83 quadrupole couplings of various elements lay typically 10% from the measured ones, and within 25% four times in five, though small ones can be far off."}, "notes": ["The gradients are for atoms at rest. Vzz is the tensor's principal value of largest size. A coupling is the size of eQVzz/h, for the isotope's tabulated quadrupole moment Q (Stone, IAEA, INDC(NDS)-0833, 2021). A site's number counts its element's sites in the structure's order."], "caution": "Some of these results are doubtful; see the notes after them.", "structure": {"cell": {"a": 8.005, "c": 5.614}, "sites": [["Zr", "4d", "1/3", "2/3", 0], ["Zr", "6g", 0.2414, 0, 0.25], ["Ge", "6g", 0.6002, 0, 0.25], ["O", "2b", 0, 0, 0]], "relaxed_in": "r²SCAN", "starting_structure": "a guess, made by putting other elements into a known structure and scaling its cell"}, "values": {"sites": {"Zr1": {"Vzz_1e21_V_per_m2": 1.56, "asymmetry": 0.0, "isotope": "91Zr", "quadrupole_coupling_size_MHz": 6.66, "highest_NQR_line_MHz": 2.0}, "Zr2": {"Vzz_1e21_V_per_m2": -7.07, "asymmetry": 0.29, "isotope": "91Zr", "quadrupole_coupling_size_MHz": 30.1, "highest_NQR_line_MHz": 8.88}, "Ge": {"Vzz_1e21_V_per_m2": 9.25, "asymmetry": 0.68, "isotope": "73Ge", "quadrupole_coupling_size_MHz": 43.9, "highest_NQR_line_MHz": 7.03}, "O": {"Vzz_1e21_V_per_m2": -0.7, "asymmetry": 0.0, "Vzz_axis": "along c", "isotope": "17O", "quadrupole_coupling_size_MHz": 0.432, "highest_NQR_line_MHz": 0.13}}}, "ground_state": {"method": "r²SCAN", "program": "dft", "energy_above_hull_meV_per_atom": 0, "magnetic_order": "none"}, "notes_on_the_results": {"notes": ["By Löwdin's projections, O's p orbital along the axis of Vzz holds 1.67 electrons, and the two across it 1.65 each on average. These counts move charge from anions to cations, so they compare only between sites with like neighbours, and to about 0.03 electron. In our tests an imbalance of under 0.2 electron followed the gradient poorly.", "At Zr1, Zr2 and Ge, a coarser mesh of k-points may change the gradient by up to a quarter, or by 0.04 × 10²¹ V/m² where it is small."]}, "run_times": {"this_property": ["r²SCAN single point with electric field gradients (18 atoms, 768 k-points): 19 s on 16 vCPUs (AMD EPYC).", "r²SCAN single point with electric field gradients (18 atoms, 324 k-points): 36 s on 4 vCPUs (AMD EPYC).", "r²SCAN single point (18 atoms, 324 k-points): 52 s on 4 vCPUs (AMD EPYC).", "Together these used 11 vCPU-minutes."]}}